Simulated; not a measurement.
{"material": "amorphous Sb₁₁Te₈₂S₇", "family": "selector and phase-change alloys", "design": {"base": "Te", "second": "Sb", "second_percent": 11, "third": "S", "third_percent": 7, "fourth": null, "fourth_percent": 0}, "nominal_atomic_percent": {"S": 7.0, "Sb": 11.0, "Te": 82.0}, "method": "One cell of this glass, which learned potentials quenched from the melt and DFT then relaxed. One cell's values scatter about the glass's. The melts were cooled under a load, which was chosen to bring six trial glasses near their measured densities. So fast a quench leaves more disorder than a real glass has, and the composition may really crystallise or unmix. VASP then calculated the cells in r²SCAN+rVV10 at one k-point, without spin. A cell counts as relaxed if no force is over 0.15 eV/Å. A learned potential proposes how the ions follow a strain or a field, and directions in which it slides are pinned. That can leave one cell's modulus a fifth too high. The moduli are Voigt's averages, an upper bound. Neighbours are counted within 0.4 Å of the sum of their covalent radii but not across four-membered rings, and their means are over the atoms. The mean bond length averages each kind of bond's median. The formation energy is from the elements' crystals and molecules, whose runs had their own cutoff and k-meshes, with no correction. The electrons' responses are plain r²SCAN's. The spectrum is of independent electrons on a finer mesh, with the empty bands raised by HSE06's shift. Tauc's line is fitted where α is 100,000 to 400,000 per cm. The index is at 1550 nm, from that spectrum alone. The index leaves out the defects' absorption, below the Tauc gap or under 0.25 eV in r²SCAN. A nearly gapless cell's index can be a fifth from the others'.", "check_against_measurements": {"summary": "Against measurements on chalcogenide films and glasses, this method's mean error, and its root-mean-square error in a change, were: density 3% low and 4% (32 cases, and 1 with no value); Young's modulus 14% low and 20% (32 cases); index 7% high and 11% (18 cases); dielectric constant κ 4% high and 24% (8 cases, and 2 with no value); Tauc gap 22% low and 29% (27 cases). Over amorphous materials of all sorts, they were 1% high and 2% for 50 bond lengths, and 1% high and 13% for 53 coordination numbers. Between like materials the Tauc gap did no better than predicting no change. There were too few cases to judge dielectric constant κ. No formation energy or thermal conductivity was compared.", "properties": {"density": {"bar": "met", "least_change_taken_as_resolved": "10%"}, "Young's modulus": {"bar": "missed, with an error in a change of 20%, against a bar of 13% and 44% for predicting no change", "least_change_taken_as_resolved": "22%"}, "refractive index": {"bar": "missed, with an error in a change of 11%, against a bar of 3.5% and 22% for predicting no change", "least_change_taken_as_resolved": "13%"}, "mean bond length": {"bar": "missed, with an error in a change of 2.7% among films, against a bar of 2% and 22% for predicting no change", "least_change_taken_as_resolved": "4%"}, "mean coordination number": {"bar": "missed, with an error in a change of 13% (15% among films), against a bar of 10% and 69% for predicting no change", "least_change_taken_as_resolved": "17%"}}, "failed": {"Tauc gap, between like materials": "an error in a change of 29%, against a bar of 9% and 24% for predicting no change"}}, "atoms_in_the_cell": {"S": 7, "Sb": 12, "Te": 84}, "density_g_per_cm3": 5.559, "youngs_modulus_gpa": 17.536, "mean_coordination": 2.311, "mean_bond_length_angstrom": 2.807, "formation_energy_ev_per_atom": 0.064, "bulk_modulus_gpa": 15.716, "shear_modulus_gpa": 6.673, "failures": [], "structure_from_the_learned_potential": {"cubic_cell_side_angstrom": 15.089, "positions_angstrom": {"S": [[11.225, 1.312, 11.925], [0.42, 14.178, 1.803], [14.35, 12.32, 4.668], [14.007, 5.006, 5.384], [7.82, 12.718, 9.587], [4.751, 10.699, 0.12], [1.227, 5.848, 2.949]], "Sb": [[8.158, 13.759, 7.355], [13.896, 5.302, 2.966], [1.514, 14.696, 3.954], [5.419, 9.739, 2.31], [2.984, 12.392, 0.226], [10.302, 14.134, 11.456], [13.582, 1.845, 11.337], [11.514, 5.174, 5.969], [12.43, 14.028, 5.108], [14.148, 12.158, 2.247], [1.449, 6.308, 5.34], [5.687, 11.499, 9.348]], "Te": [[7.694, 8.574, 0.84], [1.399, 10.374, 1.806], [13.753, 9.466, 7.872], [8.332, 3.537, 14.546], [11.296, 13.769, 2.485], [5.42, 11.525, 12.281], [2.705, 9.754, 7.467], [11.337, 1.199, 1.059], [7.356, 12.337, 2.356], [4.088, 7.515, 5.092], [3.953, 7.259, 1.774], [6.564, 1.122, 8.291], [11.805, 7.217, 0.258], [0.674, 11.364, 8.386], [7.912, 13.699, 14.975], [14.358, 14.324, 10.376], [3.697, 8.786, 10.0], [8.592, 4.455, 7.034], [10.199, 9.88, 9.319], [12.236, 5.657, 9.138], [11.72, 10.028, 14.943], [11.2, 8.009, 5.604], [8.464, 0.102, 4.482], [10.327, 11.835, 6.095], [2.566, 4.834, 13.021], [6.137, 5.568, 12.123], [3.397, 5.785, 8.987], [8.538, 1.725, 1.594], [12.091, 12.782, 8.105], [14.414, 2.417, 2.424], [6.828, 8.243, 7.552], [5.39, 1.41, 2.291], [2.124, 2.169, 11.712], [9.884, 7.798, 12.961], [13.823, 13.259, 13.564], [12.54, 8.846, 10.416], [12.133, 4.831, 12.012], [14.326, 1.246, 5.015], [9.449, 10.378, 2.047], [4.347, 13.68, 2.844], [11.806, 4.044, 14.867], [6.082, 1.666, 5.042], [8.215, 0.771, 12.398], [0.479, 6.204, 8.711], [8.892, 2.737, 9.263], [7.513, 9.995, 5.424], [2.221, 12.064, 12.467], [7.998, 9.079, 11.155], [2.71, 7.655, 14.4], [0.4, 3.13, 8.431], [10.52, 1.462, 5.693], [2.24, 2.08, 2.635], [0.314, 8.969, 5.16], [3.07, 11.245, 3.913], [14.646, 4.106, 14.614], [0.344, 0.265, 7.995], [0.107, 6.615, 11.435], [3.404, 3.031, 8.372], [9.419, 7.198, 8.222], [14.502, 10.045, 14.003], [9.18, 6.147, 2.371], [14.815, 7.264, 14.786], [14.074, 1.016, 14.117], [10.767, 3.995, 3.487], [4.06, 3.668, 0.014], [5.536, 8.337, 12.619], [6.278, 5.539, 9.382], [13.172, 8.429, 3.564], [8.161, 11.513, 13.094], [11.092, 13.196, 14.167], [4.789, 14.835, 14.259], [5.312, 4.995, 4.907], [10.587, 0.096, 8.512], [5.638, 0.208, 11.585], [2.964, 3.063, 5.524], [6.306, 5.197, 0.606], [3.47, 13.375, 9.446], [12.524, 2.941, 8.434], [4.206, 14.652, 7.107], [9.303, 5.285, 11.837], [7.751, 6.611, 4.676], [2.026, 0.774, 14.05], [5.857, 12.224, 6.136], [1.36, 9.378, 11.648]]}}, "structure_relaxed_by_dft": {"cubic_cell_side_angstrom": 15.474, "positions_angstrom": {"S": [[11.27, 1.383, 12.391], [0.692, 14.549, 1.587], [15.045, 12.765, 4.571], [14.326, 5.186, 5.507], [7.715, 12.89, 9.774], [5.306, 11.249, 0.38], [1.219, 6.047, 3.093]], "Sb": [[8.211, 14.28, 7.73], [14.349, 5.284, 3.068], [1.824, 15.123, 3.712], [5.574, 10.086, 2.547], [3.314, 12.673, 0.27], [10.36, 14.593, 12.085], [13.639, 1.655, 11.718], [11.855, 5.409, 6.22], [13.306, 14.482, 5.156], [14.748, 12.593, 2.128], [1.301, 6.643, 5.481], [5.671, 11.7, 9.012]], "Te": [[8.264, 9.117, 0.903], [1.555, 10.62, 1.796], [13.826, 9.838, 8.044], [8.783, 3.703, 14.917], [11.978, 14.299, 2.66], [5.584, 11.288, 12.377], [2.475, 9.925, 7.595], [11.894, 1.265, 0.768], [7.992, 12.793, 2.719], [3.936, 7.879, 5.204], [4.342, 7.641, 1.651], [6.609, 1.087, 8.456], [11.813, 7.9, 15.362], [0.465, 11.606, 8.588], [7.926, 14.235, 0.238], [14.298, 14.547, 10.702], [3.562, 8.842, 9.982], [8.777, 5.322, 6.982], [10.319, 10.426, 10.183], [12.527, 5.674, 9.564], [12.617, 10.455, 15.019], [11.441, 8.199, 5.677], [8.564, 0.47, 4.697], [10.388, 12.208, 5.881], [3.142, 4.862, 13.25], [6.355, 4.901, 11.911], [2.871, 5.755, 9.448], [9.232, 1.97, 1.604], [11.842, 12.784, 8.187], [14.959, 2.402, 2.605], [6.73, 8.275, 8.819], [5.491, 1.493, 2.454], [2.713, 2.319, 12.015], [10.702, 7.165, 12.895], [13.586, 13.532, 13.858], [12.755, 9.022, 10.54], [12.594, 4.924, 12.393], [14.748, 1.435, 5.279], [9.941, 10.998, 2.138], [4.49, 14.201, 2.986], [12.206, 4.106, 15.3], [6.122, 1.921, 5.133], [8.067, 0.772, 12.347], [15.452, 6.137, 8.951], [9.238, 3.204, 9.018], [8.082, 10.587, 6.132], [2.975, 11.987, 12.855], [8.763, 9.415, 12.286], [3.437, 8.131, 14.534], [0.056, 2.906, 8.733], [10.63, 1.9, 5.801], [2.362, 2.222, 2.561], [0.107, 9.254, 5.118], [3.259, 11.384, 3.933], [14.993, 3.903, 15.201], [15.363, 0.086, 8.261], [0.1, 6.599, 12.029], [3.355, 3.113, 8.537], [9.481, 7.627, 8.46], [15.414, 9.937, 14.484], [9.064, 6.928, 2.462], [15.397, 7.172, 14.88], [14.511, 0.655, 14.365], [10.939, 3.988, 3.891], [4.393, 3.878, 0.038], [5.584, 8.413, 12.806], [5.922, 5.626, 9.254], [13.352, 8.577, 3.65], [8.571, 11.96, 14.015], [10.799, 13.856, 14.924], [4.892, 15.212, 14.763], [5.169, 5.298, 5.164], [10.681, 15.304, 8.811], [5.75, 14.78, 12.161], [3.02, 3.413, 5.771], [6.738, 5.275, 0.6], [3.584, 13.619, 9.477], [12.688, 2.904, 8.802], [4.287, 15.26, 7.384], [9.153, 4.604, 11.388], [7.574, 7.226, 4.751], [2.164, 0.6, 14.033], [6.033, 12.498, 6.203], [1.365, 9.136, 11.734]]}}, "run_times": ["melt and quench on a learned NEP in LAMMPS, and an anneal on PET-MAD-S 1.6, 6 runs (97 to 104 atoms): 630 to 1,061 s each on 4 vCPUs (AMD EPYC, Intel Xeon).", "r²SCAN+rVV10 relaxation in VASP, 6 runs (97 to 104 atoms): 1,144 to 3,226 s each on 16 vCPUs (AMD EPYC, Intel Xeon).", "a step, with no result, 4 runs: 82 to 11,936 s each on 16 vCPUs (AMD EPYC, Intel Xeon).", "r²SCAN+rVV10 elastic constants in VASP, 5 runs (97 to 104 atoms): 1,368 to 2,177 s each on 16 vCPUs (AMD EPYC, Intel Xeon).", "HSE06 levels in VASP, 4 runs (97 to 104 atoms): 264 to 368 s each on 16 vCPUs (AMD EPYC).", "r²SCAN optical spectrum in VASP, 4 runs (97 to 104 atoms): 630 to 1,729 s each on 16 vCPUs (AMD EPYC, Intel Xeon).", "r²SCAN+rVV10 elastic constants in VASP, with no result: 367 s on 16 vCPUs (Intel Xeon)."]}